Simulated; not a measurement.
{"formula": "La4Ga2O", "space_group": "I4/mmm", "property": "relaxed structure and formation energy", "method": {"name": "r²SCAN", "program": "dft", "known_error": "On alloys and other crystals with few anions or none in our tests, it missed measured formation enthalpies by 0.05 eV per atom and volumes by 1.5% on average. Its competing phases and elements may have used one too. Put on one zero, their energies agreed within 0.13 meV per atom in nine of ten, but about one magnetic run in fifty ended in another state."}, "notes": ["A learned potential took the relaxation's first steps, and DFT finished it. No distortion of lower symmetry was looked for, except any that an order of spins or orbitals brings, so the crystal may be unstable against one.", "The hull is built from a list of measured and predicted phases of these elements, in the same method. Most of those were relaxed by a learned potential and then loosely by DFT, which in a few left the potential's cell as it was.", "The states at the Fermi level are averaged over about 0.1 eV.", "A label such as La1 counts that element's sites, in the structure's order.", "The formation energy is relative to double hcp La, α-Ga and O₂ molecules.", "Our list of phases has no other structure of this formula, so none was compared."], "values": {"formation_energy_eV_per_atom": -1.23, "energy_above_hull_meV_per_atom": 71, "cohesive_energy_eV_per_atom": 4.69, "band_gap_eV": 0.0, "states_at_fermi_level_per_eV_per_atom": 0.58, "unenhanced_sommerfeld_coefficient_mJ_per_K2_per_mol_of_atoms": 1.38, "density_g_per_cm3": 6.06, "volume_Å3_per_atom": 27.82, "magnetic_order": "none", "dimensions_of_bonding": 3, "is_polar": false, "nearest_neighbours_Å": {"La–O": 2.43, "La–Ga": 3.06}, "neighbours": {"La1": "2 O at 2.43 Å (180° apart), 4 Ga at 3.28 Å and 8 La (4 at 3.44 and 4 at 3.84 Å)", "La2": "1 O at 2.97 Å, 5 Ga (1 at 3.06 and 4 at 3.52 Å) and 4 La at 3.84 Å", "Ga": "9 La (1 at 3.06, 4 at 3.28 and 4 at 3.52 Å)", "O": "6 La (4 at 2.43 and 2 at 2.97 Å) [OLa₆ octahedron, uneven bonds]"}, "lowest_mixture_of_other_formulas": [{"formula": "La5Ga3", "space_group": "P4/ncc", "share_of_atoms": 0.762, "formation_energy_eV_per_atom": -0.557, "structure_is_from": "the Materials Project"}, {"formula": "La2O3", "space_group": "P-3m1", "share_of_atoms": 0.238, "formation_energy_eV_per_atom": -3.683, "structure_is_from": "the Materials Project"}], "energy_above_that_mixture_meV_per_atom": 71}, "structure": {"cell": {"a": 4.863, "c": 16.47}, "sites": [["La", "4c", 0, 0.5, 0], ["La", "4e", 0, 0, 0.1803], ["Ga", "4e", 0, 0, 0.366], ["O", "2a", 0, 0, 0]], "relaxed_in": "r²SCAN", "before_relaxation": {"source": "a calculated one from the Alexandria database", "space_group": "I4/mmm", "cell": {"a": 4.876, "c": 16.376}, "sites": [["La", "4c", 0, 0.5, 0], ["La", "4e", 0, 0, 0.1779], ["Ga", "4e", 0, 0, 0.3658], ["O", "2a", 0, 0, 0]]}}, "notes_on_the_results": {"notes": ["No lower state came from starting with parallel or opposed spins."]}, "run_times": {"relaxation_and_ground_state": ["The learned potential PET-MAD, first guess at the structure, which DFT may not use (7 atoms): 10 s on 4 vCPUs (AMD EPYC).", "r²SCAN single point, 12 runs: from 5 s (7 atoms, 147 k-points, light settings) to 47 s (14 atoms, 128 k-points, spin-polarised, light settings) on 4 vCPUs (Intel Xeon), summing to 4.3 min.", "r²SCAN single point (14 atoms, 128 k-points, spin-polarised, light settings): 8 s on 16 vCPUs (AMD EPYC 9R45).", "r²SCAN relaxation (7 atoms, 243 k-points, 5 steps): 14 s on 4 vCPUs (Intel Xeon 6975P-C).", "r²SCAN single point with band energies (7 atoms, 243 k-points, bands at 127 k-points): 12 s on 4 vCPUs (AMD EPYC 9R45).", "Together these used 22 vCPU-minutes."]}}